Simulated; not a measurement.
{"formula": "CrPt9Al2", "space_group": "P4/mmm", "property": "relaxed structure and formation energy", "method": {"name": "r²SCAN", "program": "our DFT code", "known_error": "On magnetic metals in our tests, it missed measured formation enthalpies by 0.08 eV per atom and volumes by 2% on average. Its competing phases and elements may have used any of our builds. Put on one zero, their energies agreed within 0.13 meV per atom in nine of ten, but about one magnetic run in fifty ended in another state."}, "notes": ["A learned potential took the relaxation's first steps, and DFT finished it. No distortion of lower symmetry was looked for, except any that an order of spins or orbitals brings, so the crystal may be unstable against one.", "The values with spin–orbit coupling rest on a further run, with no atom moved and the spins started along c. All the others leave it out. In our tests on six compounds, our DFT code and VASP differed by 0.01 eV per atom on average in the coupling's effect on the formation energy.", "The hull is built from a list of measured and predicted phases of these elements, in the same method. Most of those were relaxed by a learned potential and then loosely by DFT, which in a few left the potential's cell as it was.", "In our tests the cohesive energies of 22 transition metals missed by 0.4 eV per atom on average, and a compound carries its elements' errors in proportion.", "The states at the Fermi level are averaged over about 0.1 eV.", "A label such as Pt1 counts that element's sites, in the structure's order.", "The formation energy is relative to antiferromagnetic bcc Cr, fcc Pt and fcc Al.", "Our list of phases has no other structure of this formula, so none was compared.", "r²SCAN puts the magnetic metals Cr, Fe and Co too low in energy beside many of their compounds, so one that has been made can seem unstable, most of all where that element is among its competing phases. In our tests, the formation energies of CoSb, Co₂P, Zr₂Co, HfCo₂, FeGe, FeSi and Cr₃Si lay about 0.1 to 0.2 eV per atom above measured ones, but those of Pt's alloys with Cr or Fe (CrPt₃, FePt, FePt₃ and Fe₃Pt) lay about as far below.", "A non-collinear magnetic order, of which none was calculated, may be lower.", "r²SCAN can give a metal moments that are too large, or that the real one lacks, and can choose the wrong order."], "values": {"formation_energy_eV_per_atom": -0.586, "energy_above_hull_meV_per_atom": 17, "cohesive_energy_eV_per_atom": 5.74, "band_gap_eV": 0.0, "states_at_fermi_level_per_eV_per_atom": 0.93, "unenhanced_sommerfeld_coefficient_mJ_per_K2_per_mol_of_atoms": 2.19, "density_g_per_cm3": 17.46, "volume_Å3_per_atom": 14.76, "magnetic_order": "antiferromagnetic", "kind_of_order_is_decided_in_this_method": true, "net_moment_μB_per_formula_unit": 0.0, "formation_energy_with_spin_orbit_eV_per_atom": -0.564, "band_gap_with_spin_orbit_eV": 0.0, "states_at_fermi_level_with_spin_orbit_per_eV_per_atom": 0.86, "dimensions_of_bonding": 3, "is_polar": false, "nearest_neighbours_Å": {"Cr–Pt": 2.75, "Pt–Al": 2.75, "Pt–Pt": 2.75}, "neighbours": {"Cr": "12 Pt (4 at 2.75 and 8 at 2.76 Å) [cuboctahedron]", "Pt1": "4 Cr at 2.75 Å and 8 Pt at 2.76 Å [cuboctahedron]", "Pt2": "8 Pt at 2.75 Å and 4 Al at 2.75 Å [cuboctahedron]", "Pt3": "8 Pt at 2.75 Å and 4 Al at 2.75 Å [cuboctahedron]", "Pt4": "2 Al at 2.75 Å, 8 Pt (6 at 2.75 and 2 at 2.76 Å) and 2 Cr at 2.76 Å [cuboctahedron]", "Al": "12 Pt at 2.75 Å [cuboctahedron]"}, "shortest_distances_of_other_pairs_Å": {"Al–Al": 3.88, "Cr–Cr": 3.89, "Cr–Al": 3.9}, "lowest_mixture_of_other_formulas": [{"formula": "Pt3Al", "space_group": "P4/mbm", "share_of_atoms": 0.667, "formation_energy_eV_per_atom": -0.736, "structure_is_from": "the Materials Project"}, {"formula": "CrPt3", "space_group": "Pm-3m", "share_of_atoms": 0.333, "formation_energy_eV_per_atom": -0.334, "structure_is_from": "the Materials Project"}], "energy_above_that_mixture_meV_per_atom": 17}, "structure": {"cell": {"a": 3.894, "c": 11.678}, "sites": [["Cr", "1a", 0, 0, 0], ["Pt", "1c", 0.5, 0.5, 0], ["Pt", "2e", 0, 0.5, 0.5], ["Pt", "2h", 0.5, 0.5, 0.3342], ["Pt", "4i", 0, 0.5, 0.1681], ["Al", "2g", 0, 0, 0.3339]], "relaxed_in": "r²SCAN", "before_relaxation": {"source": "a calculated one from the Alexandria database", "space_group": "P4/mmm", "cell": {"a": 3.919, "c": 11.763}, "sites": [["Cr", "1a", 0, 0, 0], ["Pt", "1c", 0.5, 0.5, 0], ["Pt", "2e", 0, 0.5, 0.5], ["Pt", "2h", 0.5, 0.5, 0.3334], ["Pt", "4i", 0, 0.5, 0.1661], ["Al", "2g", 0, 0, 0.3343]]}}, "run_times": {"relaxation_and_ground_state": ["The learned potential PET-OMat, first guess at the structure, which DFT may not use (12 atoms): 10 s on 4 vCPUs (AMD EPYC).", "Our DFT code, r²SCAN single point, 5 runs (12 atoms, spin-polarised): from 14 s (50 k-points) to 28 s (256 k-points, light settings) on 4 vCPUs (AMD EPYC), summing to 2.0 min.", "Our DFT code, r²SCAN single point, 9 runs (spin-polarised): from 12 s (24 atoms, 100 k-points, light settings) to 52 s (48 atoms, 64 k-points, light settings) on 16 vCPUs (AMD EPYC), summing to 3.6 min.", "Our DFT code, r²SCAN relaxation, 3 runs (12 atoms, spin-polarised): from 17 s (200 k-points, 5 steps) to 23 s (648 k-points, 4 steps) on 16 vCPUs (AMD EPYC), summing to 60 s.", "Our DFT code, r²SCAN single point with band energies (24 atoms, 324 k-points, bands at 77 k-points, spin-polarised): 66 s on 16 vCPUs (AMD EPYC).", "Our DFT code, r²SCAN single point with density of states (24 atoms, 98 k-points, 784-point k-mesh for the density of states, spin-polarised): 37 s on 16 vCPUs (AMD EPYC).", "Our DFT code, r²SCAN+SOC single point with density of states (24 atoms, 98 k-points, 784-point k-mesh for the density of states): 2.9 min on 16 vCPUs (AMD EPYC).", "Together these used 2.6 vCPU-hours."]}}